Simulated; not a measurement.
{"formula": "MoNi9Ga2", "space_group": "P4/mmm", "property": "Bader charges", "method": {"name": "r²SCAN, with Bader's analysis of the density", "program": "our DFT code", "known_error": "In our tests on over 100 crystals, our DFT code's and VASP's mean charges of an element differed by 0.01 e in the median, and by about 0.3 e at most, in perchlorates, where our DFT code's match a calculation with all the electrons."}, "notes": ["Sites are numbered by element in the order of the structure's list, and are given only where an element's atoms differ by 0.05 e or more.", "A Bader charge is not an oxidation state: in a salt it's usually smaller, and in an alloy it also counts how the atoms share the space.", "Our own script averages the atoms' charges, and gives any maximum of the density on a bond between two like atoms of a non-metal or metalloid to those atoms.", "Electrons between the atoms, as in an electride, count as an atom's unless the density has a maximum there."], "values": {"mean_charges_e": {"Mo": 0.8, "Ni": -0.19, "Ga": 0.44}, "charges_of_unlike_sites_e": {"Ni1": -0.24, "Ni2": -0.17, "Ni3": -0.16, "Ni4": -0.19}, "mean_basin_volumes_Å3": {"Mo": 12.6, "Ni": 11.1, "Ga": 11.1}}, "structure": {"cell": {"a": 3.563, "c": 10.598}, "sites": [["Mo", "1a", 0, 0, 0], ["Ni", "1c", 0.5, 0.5, 0], ["Ni", "2e", 0, 0.5, 0.5], ["Ni", "2h", 0.5, 0.5, 0.3339], ["Ni", "4i", 0, 0.5, 0.1665], ["Ga", "2g", 0, 0, 0.3387]], "relaxed_in": "r²SCAN", "starting_structure": "a calculated one from the Alexandria database"}, "ground_state": {"method": "r²SCAN", "program": "our DFT code", "energy_above_hull_meV_per_atom": 0, "magnetic_order": "none"}, "run_times": {"this_property": ["Our DFT code, r²SCAN single point with Bader charges (12 atoms, 726 k-points): 47 s on 4 vCPUs (AMD EPYC)."]}}